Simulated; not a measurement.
{"formula": "C6H6BNO4", "space_group": "P2_1/c", "property": "effective masses", "method": {"name": "r²SCAN+rVV10 without spin–orbit coupling or phonons, as the bare bands' conductivity masses, averaged over each edge's carriers at 300 K", "program": "The DFT code and BoltzTraP2 26.3.1"}, "notes": ["A carrier's mass is the harmonic mean over directions.", "The distance to the next band is the least at one k-point, among the states within 0.1 eV of the edge.", "Values are capped at 50 mₑ. A heavier mass is only rough, and the interpolation's noise can make it far too light.", "Coordinates of k are in the reciprocal axes of the conventional cell.", "The remaining notes are on the crystal's structure and ground state.", "In a crystal of molecules, the gap in r²SCAN+rVV10 was typically 35 to 45% narrower than by G₀W₀ in our tests."], "structure": {"cell": {"a": 8.013, "b": 7.522, "c": 11.745, "beta": 102.15}, "sites": [["C", "4e", 0.1063, 0.1607, 0.4364], ["C", "4e", 0.1447, 0.2371, 0.037], ["C", "4e", 0.1856, 0.5006, 0.9253], ["C", "4e", 0.268, 0.2002, 0.6292], ["C", "4e", 0.3059, 0.567, 0.0189], ["C", "4e", 0.3463, 0.037, 0.6202], ["H", "4e", 0.0804, 0.1124, 0.0431], ["H", "4e", 0.1504, 0.5722, 0.8439], ["H", "4e", 0.2429, 0.6613, 0.3622], ["H", "4e", 0.3025, 0.223, 0.2087], ["H", "4e", 0.441, 0.5116, 0.1937], ["H", "4e", 0.4326, 0.0803, 0.9066], ["B", "4e", 0.3916, 0.7457, 0.5138], ["O", "4e", 0.0481, 0.6382, 0.2521], ["O", "4e", 0.1176, 0.6541, 0.6437], ["O", "4e", 0.3415, 0.6296, 0.4227], ["O", "4e", 0.4807, 0.1977, 0.8967], ["N", "4e", 0.0276, 0.7203, 0.1588]], "relaxed_in": "r²SCAN+rVV10", "starting_structure": "a measured one from the Crystallography Open Database"}, "values": {"electron_mass_mₑ": 7.9, "electron_masses_by_direction_mₑ": {"along c": 4.4, "along b": 12, "normal to the bc plane": 14}, "electron_density_of_states_mass_mₑ": 7.8, "effective_density_of_conduction_states_at_300_K_per_cm3": 5.4e+20, "conduction_bottom_at": "Γ", "distance_to_the_next_conduction_band_eV": 0.0, "hole_mass_mₑ": 3.8, "hole_masses_by_direction_mₑ": {"along a": 1.6, "along b": 7.3, "normal to the ab plane": "over 50"}, "hole_density_of_states_mass_mₑ": 5.4, "effective_density_of_valence_states_at_300_K_per_cm3": 3.2e+20, "valence_top_at": "zone-boundary point k = (0.5, 0, 0)", "distance_to_the_next_valence_band_eV": 0.0}, "ground_state": {"method": "r²SCAN+rVV10", "program": "dft", "energy_above_hull_meV_per_atom": 405, "magnetic_order": "none"}, "notes_on_the_results": {"notes": ["Holes, whose edge lies at the zone-boundary point k = (0.5, 0, 0): 1.56 mₑ along a, 7.27 along b and 88 normal to the ab plane, with a harmonic mean of 3.80. Their density-of-states mass, with all bands and valleys, is 5.42 mₑ. At the edge's own wavevector, the next band lies 0.03 eV lower. Among the states within 0.1 eV of the edge, that vertical distance falls to zero.", "The remaining notes are on the crystal's structure and ground state.", "Its volume ends 6% smaller than in the measured structure from which it began. The calculation leaves out thermal and zero-point expansion."], "on_the_method": {"known_error": "We have no test on crystals of molecules or on bands as narrow as its electrons' and holes', whose masses depend strongly on the functional, and whose real carriers often hop as small polarons."}}, "run_times": {"this_property": ["r²SCAN+rVV10 single point with band energies, 5 runs (72 atoms, 18 k-points): from 8 s (bands at 28 k-points) to 1.8 min (bands at 320 k-points) on 16 vCPUs, summing to 4.7 min.", "BoltzTraP2, band interpolation and Boltzmann transport (72 atoms, 10 bands, 294 irreducible k-points): 3 s on 4 vCPUs (Intel Xeon).", "Together these used 76 vCPU-minutes."]}}